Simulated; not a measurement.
{"formula": "RbCuIrCl6", "space_group": "C2", "property": "refractive index and optical absorption", "method": {"name": "r²SCAN+rVV10 by independent particles, moved to HSE06's gap, without excitons, local fields, phonons or spin–orbit coupling", "program": "dft", "known_error": "We have no test on magnets, and in our tests on 54 other crystals with direct gaps over 1.2 eV, it missed the refractive index measured below the gap by 3% on average."}, "notes": ["Spin–orbit coupling, which is left out, narrows the band gap by an estimated 0.08 eV, and may move the onsets by as much.", "The onsets share the error of HSE06's gap. In our tests on 44 magnetic insulators of 3d metals, HSE06 missed the measured gap, mostly an edge of absorption, by 0.7 eV on average, and was usually too wide.", "Coordinates of k are in the reciprocal axes of the conventional cell.", "The remaining notes are on the crystal's structure and ground state.", "r²SCAN binds monovalent Cu in halides too weakly against divalent Cu and the metal, by 0.3 to 0.5 eV for each Cu atom in our tests against measurement. So it makes the real CuCl, CuBr and CuI unstable, and halides with less Cu too stable.", "Without a U, the gap in r²SCAN+rVV10 of a compound with moments on an open d shell can be several times too narrow.", "r²SCAN+rVV10 can choose the wrong magnetic order, or give one to a crystal that really has none."], "caution": "Some of these results are doubtful; see the notes after them.", "structure": {"cell": {"a": 6.328, "b": 10.436, "c": 7.327, "beta": 91.91}, "sites": [["Rb", "2a", 0, 0, 0], ["Cu", "2b", 0, 0.6864, 0.5], ["Ir", "2b", 0, 0.3526, 0.5], ["Cl", "4c", 0.1346, 0.5209, 0.6851], ["Cl", "4c", 0.1572, 0.2024, 0.6989], ["Cl", "4c", 0.1901, 0.8431, 0.6629]], "relaxed_in": "r²SCAN+rVV10", "starting_structure": "a calculated one from the Alexandria database"}, "values": {"refractive_index_at_long_wavelengths": 1.96, "electronic_permittivity": 3.87, "refractive_index_at_589_nm": 2.64, "refractive_index_at_589_nm_by_polarisation": {"along c": 1.84, "along b": 2.73, "along a": 3.34}, "birefringence_at_long_wavelengths": 0.273, "birefringence_at_589_nm": 1.498, "abbe_number": null, "onset_of_direct_absorption_at_1_per_μm_eV": 1.82, "onset_above_band_gap_eV": 0.06, "onset_of_direct_absorption_at_10_per_μm_eV": 1.89, "direct_absorption_at_589_nm_per_μm": 11, "efficiency_of_an_ideal_solar_cell_0.5_μm_thick_by_direct_absorption_percent": 21.0}, "ground_state": {"method": "r²SCAN+rVV10", "program": "dft", "energy_above_hull_meV_per_atom": 46, "magnetic_order": "ferromagnetic", "kind_of_order_is_decided_in_this_method": false}, "notes_on_the_results": {"notes": ["Every transition is moved up by 1.39 eV, which makes the least direct gap 1.80 eV, as in HSE06. The band gap in HSE06 is 1.76 eV, and without phonons nothing is absorbed between the two.", "The transition across r²SCAN+rVV10's least direct gap, at the zone-boundary point k = (0, 1, 0.5), is forbidden or nearly so: its Kane energy 2|p|²/m is under 0.01 eV. No transition at that point up to 3.0 eV higher has a mean Kane energy of 1 eV. But absorption is strong just above that gap, so the transition across the least direct gap doesn't describe the edge.", "The polarisations' onsets lie close together: their spread, from where one reaches 1 per μm to where all do, is 0.05 eV.", "Up to 9 eV, the mean ε₂, smoothed by 0.1 eV, has 6 peaks, of which the lowest in energy and the most prominent are 2.8 at 2.2 eV, 1.4 at 4.3 eV, 4.0 at 6.6 eV and 3.5 at 8.1 eV.", "Light of 589 nm lies above the direct gap, so the index there is the real part of a complex one, which we haven't tested and which can change fast with the wavelength. The mean index doesn't rise from 656 nm to 486, where it is 2.48 and 1.66, so it has no Abbe number.", "The mean indices, the absorption, its onsets and the efficiency are from n and k averaged over the three principal polarisations, whose permittivities are the eigenvalues of the complex tensor. The electronic permittivity is the mean of those eigenvalues in the static limit, and so needn't be the mean index squared. At 589 nm the three polarisations have indices of 1.84, 2.73 and 3.34, and coefficients 4πk/λ of 0.50, 9.5 and 23 per μm. Where the polarisations differ much, a real film or powder can be far from their mean, depending on its grains' size and orientation.", "Sunlight (AM1.5G) offers 20.8 mA/cm² above the band gap of 1.76 eV, of which a film 500 nm thick on a mirror, with no reflection at its front, absorbs 15.8. With only the radiative loss of a perfect absorber with that gap, a film's efficiency would be 21.0%. That is as uncertain as the absorption near the edge.", "At photon energies where a polarisation has a negative ε₁ and an ε₂ under 0.05, it reflects light and hardly absorbs it, so its k counts as zero in the absorption, the onsets and the efficiency.", "The shift exceeds the gap that it corrects, so the strength of the absorption near the edge is uncertain. Where that absorption is strong, the index is uncertain too, even at long wavelengths. In a magnet one shift for all transitions is crude, and those within an ion's own shell, which colour many such crystals, are missing. If p, d or f levels of Ir form a band edge, spin–orbit coupling mixes them, which can brighten a weak or forbidden transition, though not one that parity forbids.", "The remaining notes are on the crystal's structure and ground state.", "The crystal's relaxation began in space group P312 with 9 atoms in the primitive cell, and didn't keep that symmetry.", "The magnetic order is undecided, since the lowest states are too close to rank with confidence."]}, "run_times": {"this_property": ["HSE06 single point with band energies (9 atoms, 32 k-points, bands at 4 k-points, spin-polarised): 34 s on 16 vCPUs (Intel Xeon).", "r²SCAN+rVV10 single point with independent-particle optics (9 atoms, 180 k-points, 93 bands, k·p interpolation between the k-points, spin-polarised): 87 s on 16 vCPUs (Intel Xeon).", "r²SCAN+rVV10 single point with independent-particle optics (9 atoms, 180 k-points, 1 k-point for the optics, 18 empty bands, spin-polarised): 49 s on 16 vCPUs (Intel Xeon).", "Together these used 45 vCPU-minutes."]}}